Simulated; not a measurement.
{"formula": "KFe3Cl12", "space_group": "R3c", "property": "Bader charges", "method": {"name": "r²SCAN+U+rVV10 (U = 2.5 eV on Fe), with Bader's analysis of the density", "program": "our DFT code", "known_error": "In our tests on over 100 crystals, our DFT code's and VASP's mean charges of an element differed by 0.01 e in the median, and by about 0.3 e at most, in perchlorates, where our DFT code's match a calculation with all the electrons."}, "notes": ["Sites are numbered by element in the order of the structure's list, and are given only where an element's atoms differ by 0.05 e or more.", "A Bader charge is not an oxidation state: in a salt it's usually smaller, and in an alloy it also counts how the atoms share the space.", "Our own script averages the atoms' charges, and gives any maximum of the density on a bond between two like atoms of a non-metal or metalloid to those atoms.", "Electrons between the atoms, as in an electride, count as an atom's unless the density has a maximum there.", "The remaining notes are on the crystal's structure and ground state.", "r²SCAN+U+rVV10 can choose the wrong magnetic order, or give one to a crystal that really has none."], "caution": "The crystal's structure or ground state is in some doubt; see the notes after the results.", "values": {"mean_charges_e": {"K": 0.87, "Fe": 1.59, "Cl": -0.47}, "charges_of_unlike_sites_e": {"Cl1": -0.4, "Cl2": -0.48, "Cl3": -0.52, "Cl4": -0.48}, "mean_basin_volumes_Å3": {"K": 19.7, "Fe": 11.0, "Cl": 33.2}}, "structure": {"cell": {"a": 10.601, "c": 32.021}, "sites": [["K", "6a", 0, 0, 0], ["Fe", "18b", 0.0194, 0.3616, 0.283], ["Cl", "18b", 0.0481, 0.4963, 0.4618], ["Cl", "18b", 0.0234, 0.4707, 0.3408], ["Cl", "18b", 0.0795, 0.5077, 0.2296], ["Cl", "18b", 0.0631, 0.5231, 0.1033]], "relaxed_in": "r²SCAN+U+rVV10 (U = 2.5 eV on Fe)", "starting_structure": "a calculated one from the Alexandria database"}, "ground_state": {"method": "r²SCAN+U+rVV10", "program": "our DFT code", "energy_above_hull_meV_per_atom": 171, "magnetic_order": "ferromagnetic"}, "notes_on_the_results": {"notes": ["The basins leave out 13% of the cell, where the density is under 0.001 electrons per bohr³.", "The remaining notes are on the crystal's structure and ground state.", "The crystal's relaxation moved far from the starting structure.", "The ground state's Fermi level lies about 0.3 eV below a gap of about 2.1 eV, with 4 holes between them for every 32 atoms.", "The crystal comes out as a metal with its U, which suits insulators: a U favours moments, and an order of charges or orbitals that would open a gap can be missed."]}, "run_times": {"this_property": ["Our DFT code, r²SCAN+U+rVV10 single point with Bader charges (32 atoms, 100 k-points, spin-polarised): 4.1 min on 16 vCPUs (Intel Xeon)."]}}